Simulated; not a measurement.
{"formula": "GdRu2P2", "space_group": "I4/mmm", "property": "relaxed structure and formation energy", "method": {"name": "r²SCAN", "program": "dft", "known_error": "On compounds other than oxides and halides in our tests, it missed measured formation enthalpies by 0.06 eV per atom and volumes by 1.6% on average."}, "notes": ["A learned potential took the relaxation's first steps, and DFT finished it. No distortion of lower symmetry was looked for, except any that an order of spins or orbitals brings, so the crystal may be unstable against one.", "The hull is built from a list of measured and predicted phases of these elements, in the same method. Most of those were relaxed by a learned potential and then loosely by DFT, which in a few left the potential's cell as it was.", "In our tests the cohesive energies of 22 transition metals missed by 0.4 eV per atom on average, and a compound carries its elements' errors in proportion.", "The states at the Fermi level are averaged over about 0.1 eV.", "Our list of phases has no other structure of this formula, so none was compared.", "r²SCAN can choose the wrong magnetic order in a metal."], "caution": "Some of these results are doubtful; see the notes after them.", "values": {"formation_energy_eV_per_atom": -1.113, "energy_above_hull_meV_per_atom": 0, "cohesive_energy_eV_per_atom": 5.79, "band_gap_eV": 0.0, "states_at_fermi_level_per_eV_per_atom": 0.3, "unenhanced_sommerfeld_coefficient_mJ_per_K2_per_mol_of_atoms": 0.71, "density_g_per_cm3": 8.87, "volume_Å3_per_atom": 15.77, "magnetic_order": "antiferromagnetic", "kind_of_order_is_decided_in_this_method": true, "net_moment_μB_per_formula_unit": 0.0, "dimensions_of_bonding": 3, "is_polar": false, "nearest_neighbours_Å": {"Ru–P": 2.34, "Gd–P": 3.11}, "neighbours": {"Gd": "8 P at 3.11 Å and 8 Ru at 3.15 Å [2 more P at 3.60 Å]", "Ru": "4 P at 2.34 Å, 4 Ru at 2.85 Å and 4 Gd at 3.15 Å [RuP₄ tetrahedron, angles 105 to 119°]", "P": "4 Ru at 2.34 Å, 1 P at 2.47 Å and 4 Gd at 3.11 Å"}, "lowest_mixture_of_other_formulas": [{"formula": "Gd2Ru12P7", "space_group": "P-6", "share_of_atoms": 0.663, "formation_energy_eV_per_atom": -0.813, "structure_is_by_analogy": true}, {"formula": "GdP", "space_group": "Fm-3m", "share_of_atoms": 0.274, "formation_energy_eV_per_atom": -1.79, "structure_is_from": "the Materials Project"}, {"formula": "RuP2", "space_group": "Pnnm", "share_of_atoms": 0.063, "formation_energy_eV_per_atom": -0.69, "structure_is_from": "the Materials Project"}], "energy_above_that_mixture_meV_per_atom": -41}, "structure": {"cell": {"a": 4.037, "c": 9.676}, "sites": [["Gd", "2a", 0, 0, 0], ["Ru", "4d", 0, 0.5, 0.25], ["P", "4e", 0, 0, 0.3724]], "relaxed_in": "r²SCAN", "before_relaxation": {"source": "a calculated one from the Materials Project", "space_group": "I4/mmm", "cell": {"a": 4.04, "c": 9.659}, "sites": [["Gd", "2a", 0, 0, 0], ["Ru", "4d", 0, 0.5, 0.25], ["P", "4e", 0, 0, 0.3724]]}}, "notes_on_the_results": {"notes": ["One compound that might be among its lowest competing phases, Gd₅Ru₁₉P₁₂ (from the Materials Project, space group P-62m, with 36 atoms in its primitive cell), went uncalculated, so the energy above the hull may be too low.", "The formation energy is relative to ferromagnetic hcp Gd, hcp Ru and black P (measured enthalpies start from red P or else from white P, which lies higher).", "The relaxed crystal is itself among the listed phases, one from the Materials Project, and the Materials Project or the COD lists a sample in its space group."]}, "run_times": {"relaxation_and_ground_state": ["r²SCAN single point, 9 runs (spin-polarised): from 8 s (5 atoms, 128 k-points) to 63 s (5 atoms, 1,152 k-points) on 4 vCPUs, summing to 3.0 min.", "r²SCAN single point, 2 runs (10 atoms, spin-polarised): 26 s (576 k-points) and 29 s (256 k-points, light settings) on 16 vCPUs (AMD EPYC).", "r²SCAN relaxation (5 atoms, 512 k-points, spin-polarised, 5 steps): 49 s on 4 vCPUs (AMD EPYC).", "r²SCAN single point with band energies (10 atoms, 576 k-points, bands at 148 k-points, spin-polarised): 42 s on 16 vCPUs (AMD EPYC).", "Together these used 41 vCPU-minutes."]}}